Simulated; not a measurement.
{"formula": "Mn4CrS8", "space_group": "R-3m", "property": "magnetocrystalline anisotropy and orbital moments", "method": {"name": "r²SCAN with spin–orbit coupling, in the projected form, by second variation, summed by tetrahedra, without the spins' canting", "program": "dft", "known_error": "On 20 ferromagnetic metals in our tests, given their measured structures and orders, it had the measured easy direction for 16 and the anisotropy constant within a factor of two for 10, but another order can reverse its sign. r²SCAN has no unique form for spins that can tilt. On 60 random magnets with small cells, in the DFT code but with smearing, older PAW data and coarser k-meshes, the spin–orbit part in its multicollinear form, which we trust less, differed from the projected form's by a median of 21%, and had the other sign for 6."}, "notes": ["The anisotropy is for 0 K, and includes the dipolar energy. We haven't tested the orbital moments against measurements.", "An element's sites are numbered as they come in the structure.", "The remaining notes are on the crystal's structure and ground state.", "Without a U, r²SCAN can turn an insulating sulfide or selenide with moments into a metal, as r²SCAN did GaV₄S₈ in our tests, though most such metals had no gap in HSE06 either.", "r²SCAN can give a metal moments that are too large, or that the real one lacks, and can choose the wrong order."], "caution": "The crystal's structure or ground state is in some doubt; see the notes after the results.", "structure": {"cell": {"a": 6.934, "c": 17.213}, "sites": [["Mn", "3a", 0, 0, 0], ["Mn", "9e", 0.5, 0, 0], ["Cr", "3b", 0, 0, 0.5], ["S", "6c", 0, 0, 0.2587], ["S", "18h", 0.1595, 0.8405, 0.5865]], "relaxed_in": "r²SCAN", "starting_structure": "a calculated one from the Alexandria database"}, "values": {"anisotropy_constant_MJ_per_m3": -0.03, "anisotropy_energy_meV_per_magnetic_atom": -0.0089, "easy_plane_at_right_angles_to": "c", "direction_is_clear_of_the_k_point_error": true, "field_that_turns_it_out_of_the_plane_T": 0.086, "spin_magnetisation_T": 0.88, "orbital_moments_μB": {"spins along c": {"Mn1": 0.005, "Mn2": 0.002, "Cr": -0.019}, "spins along a": {"Mn1": 0.005, "Mn2": 0.002, "Cr": -0.017}}}, "ground_state": {"method": "r²SCAN", "program": "dft", "energy_above_hull_meV_per_atom": 48, "magnetic_order": "ferromagnetic"}, "notes_on_the_results": {"notes": ["Spin–orbit coupling is added to the collinear state by second variation. In r²SCAN the spin moments within atomic spheres are Mn1 4.20, Mn2 3.37, Cr 2.98, S1 −0.13, S2 −0.06 μB. The magnetic atoms are taken to be those of Mn1, Mn2 and Cr.", "The spins lie in the plane at right angles to c. Along c they cost 0.0089 meV per magnetic atom more, so K = −0.0299 MJ/m³, to within about 0.0006 from the k-points and how they are summed.", "In meV per magnetic atom, the energy along a less that along c is made of +0.0226 from spin–orbit coupling in second variation with smearing, −0.0001 from removing the smearing and −0.0314 from the dipolar fields between the atoms (without a sample's shape). Half the change in each element's spin–orbit energy is Mn +0.0196, Cr −0.0001, S +0.0032. That splits what two elements cause together equally between them, and would add up to the first part if second order were exact.", "Orbital moments are means over a site's atoms, projected on orthogonalised (Löwdin) atomic orbitals, in second variation, and positive where parallel to the atom's spin.", "As a magnet it has no easy axis, and so no magnetic hardness.", "The dipolar part is summed over the spin density of the run without spin–orbit coupling. It leaves out each atom's field on itself, taking an atom to be all the points that lie nearest to it. With touching spheres as the atoms, it would be −0.0309 meV per magnetic atom, in place of −0.0314.", "In its projected form, r²SCAN sees the spin density only along the direction that is being tested, so a tilt of the spins away from that direction has no exchange field. Symmetry lets the spins cant when they lie along some of these directions. The projected form leaves out the energy of that canting, which can exceed the whole anisotropy, and reverse its sign.", "The finest k-mesh has 1,568 points. The directions' energies are summed on it by tetrahedra, which have no smearing but converge more slowly with the k-mesh. The density, the spin and orbital moments and the elements' shares have a Gaussian smearing of 0.1 eV. The PAW data and the cutoff, of 528 eV, are the defaults of the DFT code.", "The remaining notes are on the crystal's structure and ground state.", "The Mn ions lie on a symmetry axis and, by a rough count from the net moment, may have their d level partly filled, and no run started from a Jahn–Teller distortion that alternates from ion to ion. So r²SCAN could have missed a gap that needs such a distortion, or an order of the orbitals or charges."]}, "run_times": {"this_property": ["r²SCAN single point (13 atoms, 196 k-points, spin-polarised): 19 s on 4 vCPUs (Intel Xeon).", "NumPy and SciPy, dipolar sum over the spin density: 8 s on 4 vCPUs (Intel Xeon).", "r²SCAN single point with force-theorem magnetic anisotropy, continued from the converged state (13 atoms, 196 k-points, 1,568-point k-mesh for the non-self-consistent bands, spin-polarised): 2.5 min on 4 vCPUs (Intel Xeon).", "Together these used 12 vCPU-minutes."]}}